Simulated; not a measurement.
{"material": "amorphous Fe₆₉Co₁₅Ta₁₀Zr₆", "nominal_atomic_percent": {"Co": 15.0, "Fe": 69.0, "Ta": 10.0, "Zr": 6.0}, "how_its_cells_were_made": "The learned potential PET-OMat-S 1.0 cooled 4 melts of about 100 atoms (starting temperature 1600 to 1800 K) at 13 to 120 K/ps, with its pressure corrected to DFT's, to 45% of their starting temperature, and then to 300 K in a few ps. VASP, in r²SCAN at one k-point, with collinear spin from a ferromagnetic start, then relaxed each glass's atoms and volume at 0 K. So fast a quench leaves more disorder than a real glass has, and the composition may really crystallise or unmix.", "cell": "Number 1 of 4. One cell's values scatter about the glass's.", "atoms_in_the_cell": {"Co": 14, "Fe": 67, "Ta": 10, "Zr": 6}, "structure": {"method": "A learned potential's quench, relaxed in r²SCAN by VASP.", "cubic_cell_side_angstrom": 10.829, "positions_angstrom": {"Co": [[9.04, 3.08, 0.34], [4.96, 7.59, 9.16], [4.07, 5.93, 3.31], [1.65, 0.08, 0.06], [0.52, 3.58, 3.89], [5.49, 3.94, 7.38], [3.52, 6.8, 5.73], [10.34, 4.95, 10.54], [7.68, 6.44, 5.01], [2.34, 9.19, 6.3], [6.92, 8.81, 5.72], [3.52, 6.02, 10.1], [5.41, 7.46, 4.55], [9.38, 3.6, 5.46]], "Fe": [[6.6, 1.57, 4.15], [1.92, 4.7, 0.4], [6.3, 0.1, 2.17], [7.74, 0.87, 0.46], [7.84, 10.17, 3.84], [10.37, 10.25, 3.67], [4.94, 2.31, 5.67], [9.41, 3.66, 8.63], [6.81, 0.37, 9.1], [3.01, 1.1, 9.24], [7.25, 7.09, 9.54], [5.15, 1.35, 0.05], [5.08, 1.73, 8.21], [7.23, 3.84, 4.58], [4.56, 8.48, 2.11], [2.6, 3.84, 2.66], [0.08, 9.06, 10.58], [9.2, 8.6, 5.35], [2.62, 2.12, 4.87], [5.52, 6.69, 0.69], [3.35, 8.56, 10.66], [3.05, 8.16, 3.96], [8.85, 9.74, 1.55], [5.45, 5.23, 5.39], [8.69, 9.49, 9.83], [2.84, 7.59, 8.18], [4.56, 4.25, 1.01], [2.08, 9.75, 8.66], [3.72, 10.57, 1.15], [8.44, 7.54, 7.43], [1.32, 1.25, 2.53], [8.79, 0.79, 5.28], [7.55, 5.13, 0.32], [3.07, 4.47, 5.26], [4.6, 10.14, 8.97], [9.77, 7.79, 3.14], [10.38, 5.66, 7.94], [8.96, 1.36, 9.29], [1.26, 7.05, 9.98], [10.32, 0.66, 0.55], [5.69, 5.26, 9.4], [1.72, 5.04, 8.74], [2.67, 2.26, 0.66], [9.62, 7.02, 9.74], [8.4, 7.4, 0.9], [3.67, 0.35, 6.77], [3.83, 3.51, 9.6], [0.25, 1.54, 4.9], [4.6, 8.75, 6.77], [0.1, 10.32, 6.16], [6.09, 0.05, 6.67], [4.92, 3.73, 3.65], [5.98, 6.81, 7.09], [0.03, 6.69, 1.21], [9.97, 6.13, 5.52], [0.02, 10.82, 8.83], [10.07, 1.78, 7.17], [0.69, 8.27, 4.85], [2.02, 10.59, 4.44], [6.62, 8.95, 8.22], [1.52, 1.14, 7.05], [1.45, 6.42, 6.55], [3.09, 2.93, 7.34], [2.92, 6.68, 1.44], [3.78, 5.45, 7.65], [6.36, 5.57, 2.77], [0.33, 3.3, 1.53]], "Ta": [[7.45, 2.25, 6.96], [7.07, 8.06, 2.88], [0.81, 3.79, 6.47], [7.79, 5.07, 7.37], [0.04, 8.29, 7.74], [6.22, 9.3, 0.17], [6.73, 3.02, 1.85], [6.85, 3.01, 9.71], [8.65, 10.3, 7.37], [4.14, 1.7, 2.66]], "Zr": [[1.31, 6.01, 3.61], [9.17, 1.77, 2.85], [4.85, 10.16, 4.33], [1.43, 9.06, 2.04], [0.79, 2.59, 9.53], [9.11, 5.05, 2.77]]}}, "density": {"method": "The volume that VASP's r²SCAN gave after the learned potential's quench.", "known_error": "Against 31 measured amorphous metals it was 3% high on average, and its root-mean-square error in a change was 9%.", "g_per_cm3": 9.05}}